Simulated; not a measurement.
{"formula": "Mg5In4", "space_group": "P6_3/mcm", "property": "Bader charges", "method": {"name": "r²SCAN, with Bader's analysis of the density", "program": "our DFT code", "known_error": "In our tests on over 100 crystals, our DFT code's and VASP's mean charges of an element differed by 0.01 e in the median, and by about 0.3 e at most, in perchlorates, where our DFT code's match a calculation with all the electrons."}, "notes": ["Sites are numbered by element in the order of the structure's list, and are given only where an element's atoms differ by 0.05 e or more.", "A Bader charge is not an oxidation state: in a salt it's usually smaller, and in an alloy it also counts how the atoms share the space.", "Our own script averages the atoms' charges, and gives any maximum of the density on a bond between two like atoms of a non-metal or metalloid to those atoms.", "Electrons between the atoms, as in an electride, count as an atom's unless the density has a maximum there."], "caution": "The crystal's structure or ground state is in some doubt; see the notes after the results.", "structure": {"cell": {"a": 8.838, "c": 6.159}, "sites": [["Mg", "4d", "1/3", "2/3", 0], ["Mg", "6g", 0.3038, 0, 0.25], ["In", "2b", 0, 0, 0], ["In", "6g", 0.6333, 0, 0.25]], "relaxed_in": "r²SCAN", "starting_structure": "a calculated one from the Alexandria database"}, "values": {"mean_charges_e": {"Mg": 1.4, "In": -1.74}, "charges_of_unlike_sites_e": {"In1": -0.85, "In2": -2.04}, "mean_basin_volumes_Å3": {"Mg": 8.6, "In": 41.3}, "electrons_outside_the_atoms_per_formula_unit": 0.02}, "ground_state": {"method": "r²SCAN", "program": "our DFT code", "energy_above_hull_meV_per_atom": 53, "magnetic_order": "none"}, "notes_on_the_results": {"notes": ["The density has maxima away from the nuclei, whose 0.02 electrons per formula unit belong to no atom.", "The remaining notes are on the crystal's structure and ground state.", "Another structure of this formula, one from Alexandria in space group I4/mmm, lies 15 meV per atom below the crystal."]}, "run_times": {"this_property": ["Our DFT code, r²SCAN single point with Bader charges (18 atoms, 288 k-points): 21 s on 16 vCPUs (Intel Xeon)."]}}